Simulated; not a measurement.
{"formula": "YSb3O9", "space_group": "P2_1/m", "property": "refractive index and optical absorption", "method": {"name": "r²SCAN by independent particles, moved to HSE06's gap, without excitons, local fields, phonons or spin–orbit coupling", "program": "dft", "known_error": "In our tests on 54 crystals with direct gaps over 1.2 eV, it missed the refractive index measured below the gap by 3% on average, while Abbe numbers were about a quarter too high, and absorption near the edge was often only half the measured."}, "notes": ["If p, d or f levels of Sb form a band edge, spin–orbit coupling mixes them, which can brighten a weak or forbidden transition, though not one that parity forbids, and can shrink the spread between polarisations.", "The onsets share the error of HSE06's gap. In our tests on 31 oxides and halides of Zn, Cd, Ga, In, Ge, Sn or Sb, HSE06's gap was nearly always narrower than the measured one, by 0.55 eV on average.", "The remaining notes are on the crystal's structure and ground state.", "The gap in r²SCAN is typically 20 to 30% too narrow, by our tests."], "caution": "The crystal's structure or ground state is in some doubt; see the notes after the results.", "values": {"refractive_index_at_long_wavelengths": 1.95, "electronic_permittivity": 3.81, "refractive_index_at_589_nm": 1.99, "refractive_index_at_589_nm_by_polarisation": {"at 21° from c": 1.97, "along b": 1.99, "at 25° from a": 2.02}, "birefringence_at_long_wavelengths": 0.047, "birefringence_at_589_nm": 0.047, "abbe_number": 32, "onset_of_direct_absorption_at_1_per_μm_eV": 3.79, "onset_above_band_gap_eV": 0.41, "onset_of_direct_absorption_at_10_per_μm_eV": 4.78, "direct_absorption_at_589_nm_per_μm": 0, "efficiency_of_an_ideal_solar_cell_0.5_μm_thick_by_direct_absorption_percent": 0.3}, "structure": {"cell": {"a": 5.32, "b": 7.409, "c": 8.081, "beta": 93.74}, "sites": [["Y", "2e", 0.0338, 0.25, 0.4347], ["Sb", "2a", 0, 0, 0], ["Sb", "4f", 0.4701, 0.0052, 0.6981], ["O", "2e", 0.1157, 0.25, 0.9844], ["O", "2e", 0.3375, 0.25, 0.6557], ["O", "2e", 0.4099, 0.25, 0.3097], ["O", "4f", 0.1444, 0.5615, 0.7797], ["O", "4f", 0.2632, 0.5408, 0.4719], ["O", "4f", 0.3227, 0.5661, 0.1135]], "relaxed_in": "r²SCAN", "starting_structure": "a guess, made by putting other elements into another crystal's structure, and relaxing or resizing it with learned potentials"}, "ground_state": {"method": "r²SCAN", "program": "dft", "energy_above_hull_meV_per_atom": 0, "magnetic_order": "none"}, "notes_on_the_results": {"notes": ["Every transition is moved up by 1.05 eV, which makes the least direct gap 3.40 eV, as in HSE06. The band gap in HSE06 is 3.38 eV, and without phonons nothing is absorbed between the two.", "The transition across r²SCAN's least direct gap, at Γ, is forbidden or nearly so: its Kane energy 2|p|²/m is under 0.01 eV. The first transition at that point whose mean Kane energy is 1 eV or more lies 0.51 eV higher.", "Direct absorption that is under 1 per μm, but can still matter in a thick piece, begins at the least direct gap of 3.40 eV.", "Some polarisation reaches 1 per μm at 3.73 eV, and at 3.89 eV all of them do, a spread of 0.16 eV. The first polarisation lies at 45° from c and the last at 36° from a, 84° apart.", "The remaining notes are on the crystal's structure and ground state.", "Learned potentials relaxed some other structures of this formula and put them higher, and DFT didn't calculate them, so one may still be lower."]}, "run_times": {"this_property": ["HSE06 single point with band energies (26 atoms, 36 k-points, bands at 7 k-points): 66 s on 16 vCPUs (AMD EPYC).", "r²SCAN single point with independent-particle optics, 2 runs (26 atoms, 54 k-points): 40 s (1 k-point for the optics, 46 empty bands) and 16 min (82 empty bands) on 4 vCPUs (AMD EPYC).", "Together these used 84 vCPU-minutes."]}}